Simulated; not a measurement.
{"formula": "CaNiIn", "space_group": "C2/m", "property": "electric field gradients and quadrupole couplings", "method": {"name": "r²SCAN", "program": "our DFT code", "known_error": "In our tests on 74 crystals, 83 quadrupole couplings of various elements lay typically 10% from the measured ones, and within 25% four times in five, though small ones can be far off."}, "notes": ["The gradients are for atoms at rest. Vzz is the tensor's principal value of largest size. A coupling is the size of eQVzz/h, for the isotope's tabulated quadrupole moment Q (Stone, IAEA, INDC(NDS)-0833, 2021).", "Spin–orbit coupling is left out, which can move the gradients at and beside In. In our tests it moved some heavy elements' by next to nothing, and Bi's in Bi₂Se₃ by over half.", "The gradient at Ni is less sure than the known error says. In our repeats of gradients over 0.3 × 10²¹ V/m² that passed our other checks, our DFT code's and VASP's sizes differed by over a quarter at 17 of 48 sites of Ni and 12 of 44 of Ir, against 4% of all others."], "caution": "Some of these results are doubtful; see the notes after them.", "values": {"sites": {"Ca": {"Vzz_1e21_V_per_m2": -2.17, "asymmetry": 0.03, "isotope": "43Ca", "quadrupole_coupling_size_MHz": 2.14, "highest_NQR_line_MHz": 0.459}, "Ni": {"Vzz_1e21_V_per_m2": 3.19, "asymmetry": 0.02, "isotope": "61Ni", "quadrupole_coupling_size_MHz": 12.5, "highest_NQR_line_MHz": 6.24}, "In": {"Vzz_1e21_V_per_m2": 9.67, "asymmetry": 0.06, "Vzz_axis": "at 85° to its shortest bond (to Ni)", "isotope": "115In", "quadrupole_coupling_size_MHz": 180, "highest_NQR_line_MHz": 30.1}}}, "structure": {"cell": {"a": 12.283, "b": 4.163, "c": 5.249, "beta": 102.11}, "sites": [["Ca", "4i", 0.1267, 0, 0.3199], ["Ni", "4i", 0.2165, 0, 0.8897], ["In", "4i", 0.4118, 0, 0.2067]], "relaxed_in": "r²SCAN", "starting_structure": "a calculated one from the Alexandria database"}, "ground_state": {"method": "r²SCAN", "program": "our DFT code", "energy_above_hull_meV_per_atom": 22, "magnetic_order": "none"}, "notes_on_the_results": {"notes": ["By Löwdin's projections, In's p orbital along the axis of Vzz holds 0.81 electrons, and the two across it 0.86 each on average. These counts move charge from anions to cations, so they compare only between sites with like neighbours, and to about 0.03 electron. In our tests an imbalance of under 0.2 electron followed the gradient poorly.", "At Ca and Ni, a coarser mesh of k-points may change the gradient by up to a quarter, or by 0.04 × 10²¹ V/m² where it is small."]}, "run_times": {"this_property": ["Our DFT code, r²SCAN single point with electric field gradients, 2 runs (6 atoms): 17 s (1,452 k-points) and 37 s (3,456 k-points) on 16 vCPUs (AMD EPYC).", "Our DFT code, r²SCAN single point (6 atoms, 720 k-points): 46 s on 4 vCPUs (AMD EPYC).", "Together these used 17 vCPU-minutes."]}}